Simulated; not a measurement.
{"material": "amorphous B₆₀H₁₈C₁₄N₈ at 1.770 g/cm³", "family": "covalent amorphous films", "design": {"base": "B", "second": "H", "second_percent": 18, "third": "N", "third_percent": 8, "fourth": "C", "fourth_percent": 14, "packing": 70}, "nominal_atomic_percent": {"B": 60.0, "C": 14.0, "H": 18.0, "N": 8.0}, "method": "One cell of this glass, which learned potentials quenched from the melt and DFT then relaxed. One cell's values scatter about the glass's. Springs hindered gas molecules from forming while it was hot, and where there is Si they also hinder any O from bonding to C or H. The density is an input. So fast a quench leaves far more dangling bonds than a real film has, and the composition may really crystallise or unmix. VASP then calculated the cells in r²SCAN+rVV10 at one k-point, without spin. A cell counts as relaxed if no force is over 0.15 eV/Å. A learned potential proposes how the ions follow a strain or a field, and directions in which it slides are pinned. That can leave one cell's modulus a fifth too high. The moduli are Voigt's averages, an upper bound. Neighbours are counted within 0.4 Å of the sum of their covalent radii but not across four-membered rings, and their means are over the atoms other than hydrogen. The mean bond length averages each kind of bond's median, and leaves out bonds to hydrogen. The formation energy is from the elements' crystals and molecules, whose runs had their own cutoff and k-meshes, with no correction. The electrons' responses are plain r²SCAN's. The spectrum is of independent electrons on a finer mesh, with the empty bands raised by HSE06's shift. The index is at 633 nm, from ε∞ in a finite field, with that spectrum's dispersion. A defect's absorption can pull a cell's index below √ε∞.", "check_against_measurements": {"summary": "Against measurements on deposited films, at their measured densities, this method's mean error, and its root-mean-square error in a change, were: Young's modulus 15% high and 31% (9 cases, and 4 with no value); index 31% high and 76% (10 cases, and 7 with no value); dielectric constant κ 4% low and 23% (13 cases, and 1 with no value). Over amorphous materials of all sorts, they were 1% high and 2% for 50 bond lengths, and 1% high and 13% for 53 coordination numbers. The index did no better than predicting no change. No formation energy or thermal conductivity was compared.", "properties": {"Young's modulus": {"bar": "missed, with an error in a change of 31%, against a bar of 22% and 143% for predicting no change", "least_change_taken_as_resolved": "37%"}, "dielectric constant κ": {"bar": "missed, with an error in a change of 23%, against a bar of 15% and 40% for predicting no change", "least_change_taken_as_resolved": "27%"}, "mean bond length": {"bar": "missed, with an error in a change of 2.7% among films, against a bar of 2% and 22% for predicting no change", "least_change_taken_as_resolved": "4%"}, "mean coordination number": {"bar": "missed, with an error in a change of 13% (15% among films), against a bar of 10% and 69% for predicting no change", "least_change_taken_as_resolved": "17%"}}, "failed": {"refractive index": "an error in a change of 76%, against a bar of 3.5% and 18% for predicting no change"}}, "atoms_in_the_cell": {"B": 67, "C": 16, "H": 20, "N": 9}, "density_g_per_cm3": 1.77, "mean_coordination": 4.587, "mean_bond_length_angstrom": 1.687, "formation_energy_ev_per_atom": -0.025, "pressure_gpa": 0.539, "hse06_gap_between_levels_at_gamma_ev": 0.735, "failures": ["It gave no response to a field. Its Born charges missed their sum rule by over 0.1 e an atom, as a stalled run's can, and it is left out.", "It gave no elastic constants. The learned potential, which proposes the ions' moves, kept sliding into other minima."], "structure_from_the_learned_potential": {"cubic_cell_side_angstrom": 9.99, "positions_angstrom": {"B": [[9.835, 6.729, 1.285], [2.286, 0.756, 7.447], [3.446, 7.596, 0.09], [7.093, 7.842, 6.233], [0.28, 5.778, 3.99], [4.074, 0.626, 5.408], [2.976, 7.427, 4.282], [5.401, 2.491, 1.668], [9.677, 7.305, 4.653], [8.95, 8.142, 6.037], [7.566, 4.859, 8.529], [6.154, 0.904, 1.413], [1.217, 7.241, 6.971], [3.092, 9.31, 9.672], [7.377, 0.264, 2.391], [3.847, 1.254, 9.624], [0.074, 9.519, 7.648], [4.32, 4.703, 5.266], [5.547, 3.39, 0.207], [3.994, 2.66, 0.627], [7.59, 9.391, 3.882], [1.059, 7.729, 2.011], [9.311, 5.475, 2.474], [6.373, 2.457, 8.94], [3.184, 8.989, 2.992], [8.557, 6.254, 3.811], [6.683, 0.78, 9.671], [3.976, 0.465, 2.89], [2.414, 5.025, 6.799], [1.671, 9.459, 5.767], [3.842, 6.933, 5.847], [2.588, 8.034, 6.139], [2.854, 7.647, 1.81], [4.254, 8.337, 6.792], [5.113, 4.662, 2.924], [5.32, 1.058, 8.605], [8.317, 6.924, 2.169], [2.02, 8.796, 4.348], [4.197, 7.653, 2.851], [8.613, 8.048, 3.537], [4.743, 6.82, 4.216], [6.432, 9.118, 5.149], [1.286, 7.21, 3.773], [3.178, 2.727, 6.129], [8.798, 7.238, 8.17], [5.117, 0.058, 0.146], [7.567, 8.614, 2.124], [4.622, 2.666, 8.921], [8.99, 0.168, 3.098], [8.774, 9.784, 1.428], [4.398, 1.092, 1.386], [5.401, 7.832, 5.51], [0.266, 5.208, 8.135], [1.485, 0.093, 0.071], [9.465, 8.365, 2.034], [4.624, 2.586, 4.069], [4.052, 6.617, 1.409], [5.595, 6.917, 2.138], [7.088, 7.038, 0.049], [8.044, 6.866, 5.175], [7.923, 9.615, 9.274], [2.117, 8.882, 1.145], [9.747, 0.133, 0.114], [6.574, 7.993, 7.918], [1.041, 6.051, 2.402], [5.256, 9.797, 7.457], [6.875, 2.305, 0.627]], "C": [[2.497, 0.61, 9.0], [7.882, 9.331, 5.748], [7.712, 8.026, 9.013], [0.616, 4.044, 9.148], [4.545, 8.63, 9.542], [5.097, 5.5, 1.577], [5.057, 9.512, 5.888], [5.795, 4.91, 0.411], [5.086, 8.394, 8.168], [6.886, 7.401, 1.563], [7.228, 3.403, 7.974], [6.73, 5.572, 9.639], [9.897, 8.014, 7.384], [0.006, 1.216, 3.667], [8.756, 5.67, 7.903], [9.184, 0.293, 8.646]], "H": [[7.924, 0.275, 6.315], [4.102, 3.346, 8.112], [0.556, 4.855, 4.683], [8.993, 4.395, 2.102], [7.935, 2.718, 0.983], [2.794, 7.004, 9.277], [1.418, 3.206, 7.16], [0.124, 1.207, 4.749], [0.092, 4.205, 0.101], [9.599, 2.198, 3.383], [6.626, 3.602, 7.072], [0.999, 1.131, 3.222], [8.123, 2.917, 7.577], [1.87, 5.272, 2.067], [0.234, 3.073, 8.81], [1.676, 3.913, 9.368], [9.14, 1.379, 8.523], [8.725, 5.531, 6.802], [9.882, 6.591, 0.106], [3.067, 3.312, 0.989]], "N": [[4.252, 1.187, 4.063], [4.174, 3.294, 5.246], [1.099, 0.202, 6.843], [3.19, 1.291, 6.358], [1.338, 5.859, 7.344], [2.222, 3.606, 6.707], [3.641, 5.539, 6.223], [5.223, 3.233, 2.955], [4.942, 5.367, 4.166]]}}, "structure_relaxed_by_dft": {"cubic_cell_side_angstrom": 9.99, "positions_angstrom": {"B": [[9.845, 6.749, 1.268], [2.282, 0.737, 7.459], [3.584, 7.73, 9.938], [7.099, 7.791, 6.239], [0.259, 5.749, 3.995], [4.105, 0.625, 5.425], [2.987, 7.463, 4.286], [5.397, 2.502, 1.671], [9.688, 7.288, 4.648], [8.988, 8.093, 6.03], [7.534, 4.859, 8.531], [6.22, 0.95, 1.439], [1.212, 7.22, 6.978], [2.867, 9.361, 9.951], [7.368, 0.262, 2.444], [3.897, 1.091, 9.68], [0.073, 9.524, 7.61], [4.292, 4.7, 5.235], [5.492, 3.384, 0.187], [3.979, 2.564, 0.636], [7.665, 9.387, 3.902], [1.114, 7.705, 2.041], [9.31, 5.512, 2.461], [6.351, 2.472, 8.915], [3.121, 9.043, 2.969], [8.567, 6.291, 3.8], [6.752, 0.837, 9.677], [4.031, 0.454, 2.93], [2.39, 5.002, 6.775], [1.689, 9.427, 5.798], [3.818, 6.927, 5.834], [2.62, 8.054, 6.184], [2.89, 7.823, 1.632], [4.278, 8.303, 6.818], [5.049, 4.677, 2.889], [5.358, 1.033, 8.605], [8.361, 6.992, 2.143], [1.945, 8.76, 4.336], [4.108, 7.665, 2.823], [8.787, 8.165, 3.464], [4.708, 6.844, 4.181], [6.414, 9.056, 5.19], [1.299, 7.147, 3.812], [3.163, 2.708, 6.107], [8.806, 7.231, 8.2], [5.265, 0.038, 0.156], [7.468, 8.552, 2.332], [4.57, 2.579, 8.937], [9.036, 0.135, 3.09], [8.663, 9.763, 1.4], [4.451, 1.044, 1.416], [5.382, 7.785, 5.521], [0.271, 5.186, 8.165], [1.369, 0.243, 0.17], [9.527, 8.407, 1.916], [4.643, 2.591, 4.077], [4.034, 6.691, 1.327], [5.539, 6.922, 2.157], [7.09, 7.016, 0.099], [8.072, 6.775, 5.237], [7.966, 9.643, 9.33], [1.929, 9.136, 1.536], [9.648, 0.183, 0.144], [6.693, 8.0, 7.912], [1.053, 6.025, 2.423], [5.323, 9.808, 7.452], [6.876, 2.352, 0.622]], "C": [[2.435, 0.554, 9.056], [7.903, 9.251, 5.671], [7.756, 8.039, 9.084], [0.611, 4.013, 9.152], [4.79, 8.609, 9.556], [4.983, 5.505, 1.502], [5.056, 9.491, 5.908], [5.725, 4.917, 0.366], [5.196, 8.398, 8.178], [6.848, 7.387, 1.611], [7.175, 3.432, 7.929], [6.694, 5.589, 9.631], [9.885, 8.017, 7.359], [0.032, 1.241, 3.601], [8.766, 5.666, 7.954], [9.204, 0.28, 8.615]], "H": [[7.938, 0.213, 6.211], [3.991, 3.219, 8.137], [0.492, 4.817, 4.695], [8.931, 4.457, 2.071], [7.922, 2.823, 0.955], [2.985, 7.07, 9.133], [1.397, 3.179, 7.138], [0.158, 1.261, 4.688], [0.057, 4.137, 0.098], [9.58, 2.203, 3.303], [6.518, 3.657, 7.065], [1.029, 1.201, 3.149], [8.062, 2.964, 7.475], [1.871, 5.246, 2.056], [0.234, 3.061, 8.752], [1.671, 3.88, 9.382], [9.26, 1.38, 8.552], [8.764, 5.497, 6.845], [9.958, 6.505, 0.111], [3.015, 3.177, 0.978]], "N": [[4.345, 1.179, 4.1], [4.166, 3.293, 5.238], [1.083, 0.235, 6.841], [3.209, 1.272, 6.374], [1.332, 5.837, 7.351], [2.193, 3.585, 6.671], [3.604, 5.532, 6.183], [5.223, 3.257, 2.944], [4.899, 5.386, 4.125]]}}, "run_times": ["melt and quenches on learned NEPs in LAMMPS, and an anneal on PET-MAD-S 1.6, 6 runs (111 to 116 atoms): 6,182 to 8,111 s each on 4 vCPUs (AMD EPYC).", "r²SCAN+rVV10 relaxation in VASP, 6 runs (111 to 116 atoms): 539 to 1,444 s each on 16 vCPUs (AMD EPYC, Intel Xeon).", "r²SCAN response to a field in VASP, 3 runs (112 to 116 atoms): 675 to 1,820 s each on 16 vCPUs (AMD EPYC, Intel Xeon).", "a step, with no result: 3,160 s on 16 vCPUs (Intel Xeon).", "r²SCAN+rVV10 elastic constants in VASP, with no result: 527 s on 16 vCPUs (AMD EPYC).", "HSE06 levels in VASP, 4 runs (112 to 116 atoms): 68 to 119 s each on 16 vCPUs (AMD EPYC).", "r²SCAN optical spectrum in VASP, 4 runs (112 to 116 atoms): 201 to 490 s each on 16 vCPUs (AMD EPYC, Intel Xeon).", "r²SCAN+rVV10 force constants in VASP, 2 runs (112 to 116 atoms): 443 to 798 s each on 16 vCPUs (AMD EPYC).", "r²SCAN+rVV10 elastic constants in VASP, 5 runs (111 to 116 atoms): 936 to 1,240 s each on 16 vCPUs (AMD EPYC, Intel Xeon).", "r²SCAN response to a field in VASP, with no result: 87 s on 16 vCPUs (AMD EPYC)."]}